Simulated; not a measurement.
{"formula": "SbSI", "space_group": "Pnma", "property": "Pockels effect", "method": {"name": "the symmetry of the structure as r²SCAN+rVV10 relaxed it, within 0.03 Å", "program": "dft", "known_error": "It is exact for that structure, but the relaxation can lose a weak distortion, and can't find one that the starting structure's symmetry forbids."}, "notes": ["The values leave out spin–orbit coupling.", "The remaining notes are on the crystal's structure and ground state.", "The gap in r²SCAN+rVV10 is typically 20 to 30% too narrow, by our tests.", "With spin–orbit coupling a gap in r²SCAN+rVV10 is usually too narrow, so it needn't be nearer the real one than the gap without."], "caution": "The crystal's structure or ground state is in some doubt; see the notes after the results.", "values": {"largest_r_pm_per_V": 0.0, "largest_n3r_pm_per_V": 0.0, "largest_n3r_over_the_permittivity_along_the_field_pm_per_V": 0.0}, "structure": {"cell": {"a": 8.635, "b": 4.087, "c": 10.226}, "sites": [["Sb", "4c", 0.1172, 0.25, 0.1241], ["S", "4c", 0.3458, 0.25, 0.455], ["I", "4c", 0.0094, 0.25, 0.673]], "relaxed_in": "r²SCAN+rVV10", "starting_structure": "a calculated one from the Materials Project"}, "ground_state": {"method": "r²SCAN+rVV10", "program": "dft", "energy_above_hull_meV_per_atom": 0, "magnetic_order": "none"}, "notes_on_the_results": {"notes": ["It is zero, since the crystal has an inversion centre.", "The remaining notes are on the crystal's structure and ground state.", "The crystal's relaxation began in space group Pna2_1 with 12 atoms in the primitive cell, and ended within 0.03 Å of the higher symmetry of space group Pnma.", "Only estimates put some other structures of this formula higher, so one may still be lower. They rest on stored DFT results in the DFT code's r²SCAN, shifted by a fit to the scale of the DFT code's r²SCAN+rVV10. Only the shift depends on structures that a learned potential relaxed."]}}